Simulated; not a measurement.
{"formula": "Ge2OF4", "space_group": "Cc", "property": "Seebeck coefficient against doping and temperature", "of": {"carriers": "holes"}, "method": {"name": "Boltzmann equation at a constant relaxation time, on r²SCAN's bands with spin–orbit coupling and without rVV10", "program": "The DFT code and BoltzTraP2 26.3.1", "known_error": "In our only tests with gaps over 1 eV in r²SCAN, on three oxides and TiCoSb, whose gaps reach 2.2 eV, it fell short of all 14 measured coefficients, typically by a third. Our checks add no k-points between the lines that a note describes, so a value can occasionally be off by several times what they show, above all where many bands cross near an edge, as in a supercell."}, "notes": ["Each mass is that of one parabolic band with as many holes and the same conductivity or Seebeck coefficient.", "While one sign of carrier conducts, the coefficient depends on how the relaxation time changes with energy, and not on its length. The second set of values has scattering in proportion to the density of states, which in doped crystals missed measurements by more, nearly always falling short, and sometimes had the wrong sign.", "Doping only moves the Fermi level in the static crystal's bands, which is crude at 10²¹ per cm³. Phonon drag and polarons are left out, and whether the crystal can be so doped or so heated isn't calculated.", "The remaining notes are on the crystal's structure and ground state.", "The gap of a halide in r²SCAN+rVV10 is typically 25 to 35% too narrow, by our tests."], "caution": "Some of these results are doubtful; see the notes after them.", "values": {"net_doping_per_cm3": [1e+18, 1e+19, 1e+20, 1e+21], "seebeck_coefficient_microvolt_per_K": {"300 K": [710, 511, 314, 131], "600 K": [787, 589, 391, 198], "900 K": [827, 629, 431, 235]}, "seebeck_coefficient_with_scattering_by_density_of_states_microvolt_per_K": {"300 K": [680, 482, 283, 88], "600 K": [768, 569, 372, 187], "900 K": [840, 642, 444, 257]}, "seebeck_coefficient_by_axis_microvolt_per_K": {"best conducting": {"300 K": [717, 518, 321, 142], "600 K": [796, 597, 399, 206], "900 K": [830, 632, 434, 236]}, "second": {"300 K": [702, 503, 305, 115], "600 K": [775, 577, 379, 186], "900 K": [825, 626, 428, 235]}, "third": {"300 K": [676, 478, 279, 84], "600 K": [731, 532, 334, 134], "900 K": [758, 559, 360, 158]}}, "conductivity_over_relaxation_time_1e18_per_ohm_m_s": {"300 K": [0.004, 0.04, 0.4, 3.5], "600 K": [0.003, 0.03, 0.3, 2.8], "900 K": [0.0025, 0.025, 0.25, 2.4]}, "conductivity_over_relaxation_time_by_axis_1e18_per_ohm_m_s": {"best conducting": {"300 K": [0.0071, 0.071, 0.7, 6.5], "600 K": [0.0057, 0.057, 0.57, 5.4], "900 K": [0.005, 0.05, 0.49, 4.7]}, "second": {"300 K": [0.0046, 0.046, 0.45, 3.7], "600 K": [0.0031, 0.031, 0.31, 2.7], "900 K": [0.0025, 0.025, 0.25, 2.3]}, "third": {"300 K": [0.00038, 0.0037, 0.036, 0.26], "600 K": [0.0002, 0.002, 0.019, 0.15], "900 K": [0.00012, 0.0012, 0.012, 0.1]}}, "fermi_level_below_the_valence_band_top_eV": {"300 K": [-0.16, -0.1, -0.04, 0.04], "600 K": [-0.37, -0.25, -0.13, 0.0], "900 K": [-0.6, -0.42, -0.24, -0.05]}, "conductivity_mass_in_electron_masses": {"300 K": [7.0, 7.0, 7.1, 8.1], "600 K": [9.3, 9.3, 9.4, 10], "900 K": [11, 11, 11, 12]}, "seebeck_mass_in_electron_masses": {"300 K": [5.3, 5.3, 5.3, 5.1], "600 K": [4.9, 4.9, 4.8, 4.7], "900 K": [4.4, 4.4, 4.4, 4.3]}, "highest_power_factor_over_relaxation_time_1e10_W_per_m_K2_s": {"300 K": 6.2, "600 K": 11, "900 K": 13}, "doping_at_that_power_factor_per_cm3": {"300 K": 6e+20, "600 K": 1e+21, "900 K": 1e+21}, "seebeck_coefficient_at_that_power_factor_microvolt_per_K": {"300 K": 166, "600 K": 198, "900 K": 235}, "gap_of_these_bands_eV": 4.34}, "structure": {"cell": {"a": 5.458, "b": 18.703, "c": 5.25, "beta": 121.46}, "sites": [["Ge", "4a", 0, 0.0539, 0], ["Ge", "4a", 0.0361, 0.335, 0.6985], ["O", "4a", 0.249, 0.1264, 0.1844], ["F", "4a", 0.0463, 0.3283, 0.3803], ["F", "4a", 0.1176, 0.253, 0.8659], ["F", "4a", 0.2304, 0.0105, 0.8584], ["F", "4a", 0.3431, 0.3844, 0.9287]], "relaxed_in": "r²SCAN+rVV10", "starting_structure": "a calculated one from the Alexandria database"}, "ground_state": {"method": "r²SCAN+rVV10", "program": "dft", "energy_above_hull_meV_per_atom": 121, "magnetic_order": "none"}, "notes_on_the_results": {"notes": ["The holes are so heavy that they may hop rather than move in bands, which the calculation assumes.", "The bands have a gap of 4.34 eV, against a gap of 4.34 eV without spin–orbit coupling.", "Within 0.3 eV of their top, the valence bands have maxima at the zone-boundary point k = (0.5, 0.5, 0) (one valley) and at a point near k = (0.3, 0.13, −0.64) (2 valleys, in one spin–orbit branch, 0.20 eV lower). Here k is in the reciprocal axes of the conventional cell. Valleys with a barrier of under 15 meV between them count as one. Where the coupling parts the spins, a valley that is named for a point may lie beside it. Where two bands cross, the interpolation can make the crossing look like a valley.", "The sums count the calculated bands' states within 1.2 eV of the band edges, with BoltzTraP2's limit on the Fermi function's argument (fd._FD_XMAX) set to 60. For the second set, our script finds the mean squared velocity at each energy in bins of 0.005 meV, on up to eight randomly shifted k-meshes.", "BoltzTraP2 interpolated the bands from 560 k-points that symmetry leaves distinct, and misses further points near the edges by about 1 meV. The crystal's lattice planes lie up to 9.4 Å apart, so each k-point near a band edge was put on a line of 12 across the zone, at right angles to those planes. As a check, the sums were repeated with lines of half as many, and with a Fourier series that is smoother from one line to the next, each time with other random shifts. That changes the given tables of Seebeck coefficients and conductivities by 1% or less, with a coefficient's size taken as at least 86 μV/K and at most 500.", "The values without an axis are for grains of all orientations side by side. In so low a symmetry the axes are the conductivity's principal ones, which are found anew at each doping and temperature. It can conduct under 5% as well along the third as it does at best, so the coefficient there is of little use.", "The highest power factor is sought among the dopings of 10¹⁷ to 10²¹ per cm³ that give the coefficient the carriers' own sign, and leave the Fermi level within 0.5 eV of the gap. At 600 and 900 K it is still rising at one of those limits.", "The remaining notes are on the crystal's structure and ground state.", "The crystal's relaxation moved far from the starting structure."]}, "run_times": {"this_property": ["r²SCAN single point (14 atoms, 48 k-points): 12 s on 4 vCPUs (AMD EPYC).", "r²SCAN single point (14 atoms, 189 k-points): 11 s on 16 vCPUs (AMD EPYC).", "r²SCAN single point with band energies (14 atoms, 48 k-points, bands at 86 k-points): 13 s on 16 vCPUs (AMD EPYC).", "r²SCAN single point with band energies (14 atoms, 48 k-points, bands at 15 k-points): 17 s on 4 vCPUs (AMD EPYC).", "r²SCAN+SOC single point with band energies, 2 runs (14 atoms, 48 k-points): 26 s (bands at 64 k-points) and 1.7 min (bands at 180 k-points) on 16 vCPUs (Intel Xeon).", "r²SCAN+SOC single point with band energies, 2 runs (14 atoms, 48 k-points, bands at 181 k-points): 1.9 to 2.2 min each on 16 vCPUs (Intel Xeon).", "BoltzTraP2, band interpolation and Boltzmann transport, 3 runs (14 atoms, 10 bands): from 20 s (292 irreducible k-points) to 26 s (560 irreducible k-points) on 4 vCPUs (AMD EPYC), summing to 71 s.", "BoltzTraP2, band interpolation and search for valleys (14 atoms, 10 bands, 204 irreducible k-points): 4 s on 4 vCPUs (Intel Xeon).", "Together these used 1.9 vCPU-hours."]}}